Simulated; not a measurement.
{"formula": "Hf6Co5Ni", "space_group": "Immm", "property": "electric field gradients and quadrupole couplings", "method": {"name": "r²SCAN", "program": "dft", "known_error": "In our tests on 74 crystals, none a known magnet or with a U, 83 quadrupole couplings lay typically 10% from the measured ones, but small ones can be far off, and in four salts with nearly degenerate d orbitals Fe's Mössbauer splittings were mostly 1.6 to 3 times too large."}, "notes": ["Spin–orbit coupling is left out, which can move the gradients at and beside Hf. In our tests it moved some heavy elements' by next to nothing, and Bi's in Bi₂Se₃ by over half.", "The gradients are those of the magnetic state, whose order, uneven filling of the orbitals or slight distortion can give a site a gradient or an asymmetry that the structure's symmetry forbids. An NQR line leaves out the hyperfine field of that order, which would split it.", "The remaining notes are on the crystal's structure and ground state.", "r²SCAN puts the magnetic metals Cr, Fe and Co too low in energy beside many of their compounds, so one that has been made can seem unstable, most of all where that element is among its competing phases.", "r²SCAN can give a metal moments that are too large, or that the real one lacks, and can choose the wrong order."], "caution": "Some of these results are doubtful; see the notes after them.", "structure": {"cell": {"a": 4.483, "b": 6.327, "c": 13.452}, "sites": [["Hf", "4g", 0, 0.2504, 0], ["Hf", "8l", 0, 0.2494, 0.3335], ["Co", "2b", 0, 0.5, 0.5], ["Co", "4i", 0, 0, 0.1656], ["Co", "4j", 0.5, 0, 0.3332], ["Ni", "2c", 0.5, 0.5, 0]], "relaxed_in": "r²SCAN", "starting_structure": "a calculated one from the Alexandria database"}, "values": {"sites": null}, "ground_state": {"method": "r²SCAN", "program": "dft", "energy_above_hull_meV_per_atom": 34, "magnetic_order": "ferrimagnetic"}, "notes_on_the_results": {"notes": ["The gradients are for atoms at rest. Vzz is the tensor's principal value of largest size, in 10²¹ V/m², and η its asymmetry. C_Q is the size of eQVzz/h, for ⁵⁹Co, which has spin 7/2 and Q = +420 mb (Stone, IAEA, INDC(NDS)-0833, 2021). A site's number counts its element's sites in the structure's order. None is given as a value, since a gradient at Co didn't settle.", "At Co1, Vzz = −0.39 along c and η = 0.19, so ⁵⁹Co has C_Q = 3.94 MHz and its highest NQR line at 0.841 MHz. A coarser mesh of k-points changes it by 13%.", "The gradient at Co2 didn't settle, since its Vzz of about +0.08 changes by 0.04 on a coarser mesh of k-points.", "The gradient at Co3 didn't settle, since its Vzz of about −0.23 changes by 0.07 on a coarser mesh of k-points.", "By Löwdin's projections, Co1's d orbitals hold 7.77 electrons, and dxy + dx²−y² − (dxz + dyz)/2 − dz² is +0.01, with z along the axis of Vzz. These counts move charge from anions to cations, so they compare only between sites with like neighbours, and to about 0.03 electron. A positive imbalance makes Vzz more positive, but uneven p orbitals, which aren't counted, often outweigh it.", "Vzz at other sites: Hf1 +1.80, Hf2 +0.74, Ni +0.20.", "At another element's site that isn't called unsure, a coarser mesh of k-points may change the gradient by up to a quarter, or by 0.04 × 10²¹ V/m² where it is small."]}, "run_times": {"this_property": ["r²SCAN single point with electric field gradients, 2 runs (12 atoms, spin-polarised): 1.9 min (480 k-points) and 2.3 min (960 k-points) on 16 vCPUs (Intel Xeon).", "r²SCAN single point (12 atoms, 576 k-points, spin-polarised): 2.5 min on 16 vCPUs (Intel Xeon).", "Together these used 1.8 vCPU-hours."]}}